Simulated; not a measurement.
{"formula": "CsTlSnCl4", "space_group": "I4mm", "property": "band gap", "method": {"name": "HSE06, without phonons or spin–orbit coupling, but for the values that name the coupling", "program": "dft", "known_error": "In our tests on ten halides of Tl or Pb, HSE06 without spin–orbit coupling missed the measured gap by 0.3 eV on average, either way."}, "notes": ["The change that spin–orbit coupling makes to the gap is from HSE06 made self-consistent with it.", "If this is a halide perovskite, its gap with the coupling is far too narrow: in our tests by 0.5 eV with germanium, and in static cubic cells by 1.1 to 2.1 with tin and 1.5 with lead.", "Coordinates of k are in the reciprocal axes of the conventional cell."], "structure": {"cell": {"a": 5.461, "c": 16.544}, "sites": [["Cs", "2a", 0, 0, 0], ["Tl", "2a", 0, 0, 0.2797], ["Sn", "2a", 0, 0, 0.6415], ["Cl", "2a", 0, 0, 0.455], ["Cl", "2a", 0, 0, 0.7991], ["Cl", "4b", 0, 0.5, 0.148]], "relaxed_in": "r²SCAN+rVV10", "starting_structure": "a calculated one from the Alexandria database"}, "values": {"band_gap_eV": 2.22, "gap_type": "direct", "valence_top_at": "zone-boundary point k = (0.5, 0.5, 0)", "conduction_bottom_at": "zone-boundary point k = (0.5, 0.5, 0)", "least_direct_gap_eV": 2.22, "band_gap_with_spin_orbit_eV": 2.02, "least_direct_gap_with_spin_orbit_eV": 2.02}, "ground_state": {"method": "r²SCAN+rVV10", "program": "dft", "energy_above_hull_meV_per_atom": 78, "band_gap_eV": 1.84, "band_gap_with_spin_orbit_eV": 1.64, "magnetic_order": "none"}, "notes_on_the_results": {"notes": ["The valence bands are as high at the zone-boundary point k = (0.5, 0.5, 0.5), to within 0.01 eV."]}, "run_times": {"this_property": ["HSE06 single point with band energies, 2 runs (7 atoms): 18 s (3×3×3 k-mesh, bands at 3 k-points) and 31 s (75 k-points, bands at 4 k-points) on 16 vCPUs (Intel Xeon).", "HSE06+SOC single point with band energies (7 atoms, 3×3×3 k-mesh, bands at 3 k-points): 2.0 min on 16 vCPUs (Intel Xeon).", "Together these used 45 vCPU-minutes."]}}